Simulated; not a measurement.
{"formula": "Rb4CaF6", "space_group": "R-3c", "property": "orbital make-up of the electronic states", "method": {"name": "r²SCAN, with Löwdin's projections of the states", "program": "our DFT code", "known_error": "In our tests on 61 crystals, our DFT code and VASP agreed within 0.05 eV on a centre and 1 point on a share nine times in ten, but another choice of orbitals often changes a share by 10 to 60% of itself, and typically moves a centre by 0.1 eV, or by 0.3 for an early metal's d and 0.7 for a metal's p."}, "notes": ["Our DFT code projects the states on free atoms' orbitals, made orthogonal by Löwdin's method, and our own script averages over energy, so counts and shares are approximate.", "A shell's centre is the mean energy of the middle 80% of its filled states, over all its element's atoms, and its marks are the means around their 10% and 90% points. Its count includes its share of the bonds, so a formally empty shell has one too.", "What a shell has below the lowest energy that is counted, as in the 2s bands of N, O and F, is left out, so its count can be short.", "Energies are from the valence-band top, and states are counted down to −12 eV, or −17 for Rb 4p. A shell may have gaps between its marks, so its centre is a mean and needn't be a level. Weight in a distant band can pull a mark far out, and the centre too.", "The shares of the highest filled and the lowest empty state are means over any states that are degenerate with them. Those within 0.3 eV can differ, since a flatter band nearby can outweigh that state.", "The empty d shell of Ca is projected on for the shares, and not for the counts.", "The d shell of Ca is wide enough to take in part of the neighbours' states, so its weight in the filled states can be too high.", "These states are calculated without spin–orbit coupling, which would split Rb 4p.", "The remaining notes are on the crystal's structure and ground state.", "The gap of a halide in r²SCAN is typically 25 to 35% too narrow, by our tests."], "caution": "Some of these results are doubtful; see the notes after them.", "structure": {"cell": {"a": 10.722, "c": 13.441}, "sites": [["Rb", "6a", 0, 0, 0.25], ["Rb", "18e", 0.3607, 0, 0.25], ["Ca", "6b", 0, 0, 0], ["F", "36f", 0.0234, 0.181, 0.4022]], "relaxed_in": "r²SCAN", "starting_structure": "a calculated one from the Alexandria database"}, "values": {"filled_shells": {"Rb 4p": {"electrons_per_atom": 6.0, "centre_eV": -7.16, "lower_mark_eV": -7.5, "upper_mark_eV": -7.0}, "F 2p": {"electrons_per_atom": 5.8, "centre_eV": -0.45, "lower_mark_eV": -0.9, "upper_mark_eV": -0.1}}, "shares_within_0.3_eV_of_the_valence_band_top_percent": {"F 2p": 97, "the rest": 2}, "shares_within_0.3_eV_of_the_conduction_band_bottom_percent": {"F 2p": 1, "the rest": 98}, "shares_of_the_highest_filled_state_percent": {"F 2p": 96, "the rest": 4}, "shares_of_the_lowest_empty_state_percent": {"the rest": 100}}, "ground_state": {"method": "r²SCAN", "program": "our DFT code", "energy_above_hull_meV_per_atom": 18, "magnetic_order": "none"}, "notes_on_the_results": {"notes": ["The highest energy at which Rb 4p holds most of the states is −6.92 eV, and the next band begins 5.75 eV above that.", "The rest of the states lies in shells that aren't named, such as most elements' outer s, or in no orbital, as between the atoms. At the conduction-band bottom it is so large that the named shells are a poor description. Most metals' empty p shells aren't projected on, so their neighbours' counts and shares take in part of that weight."]}, "run_times": {"this_property": ["Our DFT code, r²SCAN single point with density of states, 2 runs (22 atoms, 4×4×4 k-mesh, 8×8×8 k-mesh for the density of states): 40 to 45 s each on 16 vCPUs (Intel Xeon).", "Of these, the runs added for the analysis of the shells (methods run: r²SCAN) used 11 vCPU-minutes.", "Of these, the runs added for the analysis of the band edges (methods run: r²SCAN) used 12 vCPU-minutes.", "A calculation may also rest on runs that weren't added for it."]}}